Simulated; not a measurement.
{"subject": "A step of wet etching: the Ti–O bond of Ti(OH)₃–OTi(OH)₃, attacked in water by OH⁻, with 3 further water molecules", "context": "The cluster is a free molecule that stands for one site of TiO₂, with no lattice to hold it. A metal starts with at most four neighbours here, fewer than it has in many solids, and so may react far more easily than its film. Its levels include its uptake of water, which is taken to be fast, so they aren't like for like with a nonmetal's. It can take up only the case's own few waters, which it shares with any second metal, so it may still have too few. The etchant is met in TMAH, KOH and ammonia baths. Clusters and etchants are crossed systematically, so this needn't be a workable etch, and one step's rate isn't a film's etch rate.", "cluster_smiles": "[OH][Ti]([OH])([OH])[O:2][Ti:1]([OH])([OH])[OH]", "etchant_smiles": "[OH-:3]", "numbered_atoms": "1 is the centre, 2 leaves it, and 3 or an atom like it attacks. Protons on N, O, S and halogens are free to move, so the names are of the starting forms.", "total_charge": -1, "method": {"search": "A learned potential (OrbMol-v2), with a correction for the solvent that we fitted to DFT, searched at random for the complexes, intermediates and saddles, with protons passing directly or by way of the other molecules. It kept only paths on which the named etchant breaks the named bond, though a water may bind the centre too, and which leave the cluster's other bonds whole. So an attack by another of the molecules, on another bond or on a capping group may be faster. It also left out structures with a further bridge to a metal, which can be much lower. Most of that search ran on a quicker network that we taught to copy the potential, which then refined the lowest. A second search tried more of the waters on each metal, and other ways of sharing them and their protons, at the minima and saddles of the likelier paths, and a third did so again at those that then seemed to decide the barrier. DFT converged those that seemed clearly lower, and ωB97M-V chose among them. B3LYP-D4 binds each of a metal's ligands about 10 kJ/mol more weakly than ωB97M-V. That, and its liking for H₃O⁺, were then allowed for in choosing those forms, the paths and the side wells. All structures are closed shells, so no path by way of radicals, or of the solid's own electrons and holes, was searched.", "structures_and_vibrations": "B3LYP-D4 in PySCF, in a C-PCM continuum of water with SMD's radii (but at least 2 Å for metals), then converged the lowest candidates, followed each saddle downhill to both its ends by relaxations in short steps, and gave the vibrations, by differences of its forces. Its basis is def2-SVP on H to F, and def2-TZVP on heavier atoms without the main groups' f functions, with diffuse functions on N, chalcogens and halogens. Every structure, vibration and energy here is from DFT or beyond. ", "energies": "Final energies are single points by PySCF, in the def2-TZVPD basis with density fitting, in SMD's continuum of water at 25 °C, with SMD18's radii for Br and I and at least 2 Å for each metal. Elements past Kr have def2's scalar-relativistic core potentials, and there is no other relativity, no spin–orbit coupling and no counterpoise correction. The second continuum is C-PCM, with 1.2 times the van der Waals radii (1.32 Å for H, and at least 2.4 Å for metals) and no surface tensions. The values in a vacuum are on the same structures. There most ions with two or more negative charges don't bind their last electrons, which only the basis holds in. CCSD(T) is a composite estimate of its basis limit in a vacuum, with ωB97M-V's solvation energy added: Hartree–Fock in quadruple zeta, MP2's correlation extrapolated from triple and quadruple zeta (both by PySCF), and Psi4's DLPNO-CCSD(T) less its local MP2 in triple zeta, with its normal cut-offs, but for a tight one on pairs and looser ones on triples. The bases are jun-cc-pV(n+d)Z for H, B to F and Al to Cl, cc-pwCVnZ for the d block, and aug-cc-pwCVnZ less its highest diffuse shell for the heavier p block, with core potentials from Cu on. The d block's outer cores and the heavier p block's d shells are correlated, and other cores are frozen. On 14 small reactions of ours, the local approximation was 0.014 eV (0.6% of their mean size) from canonical CCSD(T) on average, and at most 0.04 eV (3%), and bound every complex a little too weakly.", "charges_and_bond_orders": "Charges, Wiberg's bond orders (both in intrinsic atomic orbitals) and frontier levels are ωB97M-V's in SMD. Atoms are numbered by their lines in that point's own structure, and angles are in degrees.", "free_energies": "A free energy adds to each method's energy the zero-point and thermal terms of a rigid rotor and harmonic oscillator, with Grimme's free-rotor entropy for soft modes, at 1 mol/L. Each state is the lowest arrangement that was found for it, with no symmetry number or entropy of conformers, so values are for one bond. Changes of conformer and of hydrogen bonds, the moves of protons away from an intermediate's centre or within the reactants' and products' complexes, and a metal's uptake of water are all taken to be fast.", "barriers_and_rates": "The barrier is the largest rise in free energy along the path, from the separate reactants, their complex, or any intermediate that is reached before that rise's top. B3LYP-D4, with estimated thermal terms, judges which minima off the path are so reached. But where such a minimum seemed deep enough to raise the barrier, and its way in lay within about 30 kJ/mol of that top, ωB97M-V at 25 °C settles it for all methods. Every method's barrier is along the path that is lowest by ωB97M-V, which needn't be its own lowest. Rates are Eyring's, with no tunnelling or recrossing. The continuum is that of pure water at 25 °C at every temperature, which is a rough stand-in for a hot or concentrated bath, and its own entropy is counted in the energy. Bringing molecules together costs a gas's entropy here, so a barrier from the separate reactants probably grows too fast with temperature, by roughly 15 kJ/mol in 100 K, and these rates give no reliable activation energy."}, "known_errors": "These calculations missed their check against measurements, in every method. On 31 measured rates of molecules in water, ωB97M-V's barriers are 13 kJ/mol (17%) off on average, which is over a hundredfold in rate. It orders 49 of 53 clearly different pairs of molecules' rates rightly, but its differences are about as far off as the measured ones are large. Against 19 etch rates of Si, Ge and their compounds, each taken as one site's barrier, it's 27 kJ/mol (30%) off, and orders only 16 of 21 clear pairs rightly, so it doesn't predict selectivities. Its 22 activation energies are 30 kJ/mol (51%) too low on average. No molecule tested an oxidation, fluoride's attack on Si, or any bond of Si or Ge but Si–O, and nothing tested HfO₂, ZrO₂, a low-k film or any III–V compound but AlN. For metals, ωB97M-V's barriers are 15 kJ/mol (29%) too low on average for eight exchanges on dissolved Al and Ga. Against nine etch rates of metals' oxides they are 44 (54%) too low, and order only 8 of 14 clear pairs rightly. Water's own path also runs in such a bath, so a barrier above water's doesn't mean that this etchant slows the step. In our own tests, three new searches in place of the one, with an earlier and less thorough way of following them up, moved 102 barriers by 4 kJ/mol (6%) on average, 13 of them by over 10, and by at most 26. Converging and vibrating the structures again in a triple-zeta basis on every atom moved 21 smaller cases' barriers by 1.2 kJ/mol (1.4%) on average, and by at most 4. The forces leave out the grid's response. Adding it, on a finer grid, moved 34 structures' free energies by 0.3 kJ/mol on average (0.4% of a typical barrier), and by at most 3.", "separate_reactants": {"about": "The zero of every level is the cluster alone at 1 mol/L, and the etchant together with its waters at 1 mol/L, each in the continuum. Its metal has taken up no more water there, so the other levels include any that it then binds.", "cluster": {"centre": "Ti6", "centre's_charge": 1.53, "centre's_neighbours": [{"atoms": "Ti6–O5", "group": "O(Ti), which leaves", "length_ang": 1.803, "bond_order": 0.99, "charge": -0.75, "hydrogen_bonds_accepted": 0}, {"atoms": "Ti6–O7", "group": "OH", "length_ang": 1.813, "bond_order": 0.99, "charge": -0.79, "hydrogen_bonds_accepted": 0, "angle_from_the_leaving_atom": 113}, {"atoms": "Ti6–O8", "group": "OH", "length_ang": 1.843, "bond_order": 0.87, "charge": -0.8, "hydrogen_bonds_accepted": 1, "angle_from_the_leaving_atom": 102}, {"atoms": "Ti6–O9", "group": "OH", "length_ang": 1.822, "bond_order": 0.96, "charge": -0.8, "hydrogen_bonds_accepted": 0, "angle_from_the_leaving_atom": 112}], "highest_filled_eV": -11.124, "lowest_empty_eV": 0.459}, "etchant_with_its_waters": {"molecules": "OH⁻ + 3 H₂O", "highest_filled_eV": -9.85}}, "mechanism": "hydrolysis, in which the metal's uptake of water isn't counted as a step of its own", "lowest_path_found": [{"point": "the reactants' complex", "molecules": "Ti₂H₅O₇⁻ + 4 H₂O", "free_energy_at_25_C_kJ_per_mol": {"ωB97M-V": -40.9, "PBE0-D3(BJ)": -42.9, "r²SCAN-D4": -44.5, "LC-ωPBE-D3(BJ)": -37.1, "ωB97M-V in C-PCM": -50.6}, "energy_without_thermal_terms_by_ωB97M-V_kJ_per_mol": -140.5, "centre": "Ti6", "centre's_charge": 1.49, "centre's_neighbours": [{"atoms": "Ti6–O5", "group": "O(Ti), which leaves", "length_ang": 1.768, "bond_order": 1.13, "charge": -0.79, "hydrogen_bonds_accepted": 0}, {"atoms": "Ti6–O7", "group": "OH", "length_ang": 1.845, "bond_order": 0.86, "charge": -0.83, "hydrogen_bonds_accepted": 1, "angle_from_the_leaving_atom": 108}, {"atoms": "Ti6–O8", "group": "OH", "length_ang": 1.845, "bond_order": 0.91, "charge": -0.83, "hydrogen_bonds_accepted": 0, "angle_from_the_leaving_atom": 112}, {"atoms": "Ti6–O9", "group": "OH", "length_ang": 1.829, "bond_order": 0.94, "charge": -0.84, "hydrogen_bonds_accepted": 0, "angle_from_the_leaving_atom": 109}]}, {"point": "saddle 1", "what": "Between the two ends of its descents, Ti6–O5 breaks.", "unstable_mode_per_cm": "86i", "that_mode_mostly_changes": ["O5–Ti6"], "free_energy_at_25_C_kJ_per_mol": {"ωB97M-V": -4.7, "PBE0-D3(BJ)": -1.2, "r²SCAN-D4": -7.9, "LC-ωPBE-D3(BJ)": 1.6, "ωB97M-V in C-PCM": -16.6}, "energy_without_thermal_terms_by_ωB97M-V_kJ_per_mol": -101.9, "centre": "Ti6", "centre's_charge": 1.51, "centre's_neighbours": [{"atoms": "Ti6–O5", "group": "OH(Ti), which leaves", "length_ang": 2.8, "bond_order": 0.08, "charge": -0.84, "hydrogen_bonds_accepted": 0}, {"atoms": "Ti6–O7", "group": "OH", "length_ang": 1.846, "bond_order": 0.9, "charge": -0.84, "hydrogen_bonds_accepted": 0, "angle_from_the_leaving_atom": 68}, {"atoms": "Ti6–O8", "group": "OH", "length_ang": 1.829, "bond_order": 0.91, "charge": -0.81, "hydrogen_bonds_accepted": 1, "angle_from_the_leaving_atom": 78}, {"atoms": "Ti6–O9", "group": "OH", "length_ang": 1.833, "bond_order": 0.97, "charge": -0.79, "hydrogen_bonds_accepted": 0, "angle_from_the_leaving_atom": 171}, {"atoms": "Ti6–O10", "group": "OH", "length_ang": 1.812, "bond_order": 0.99, "charge": -0.81, "hydrogen_bonds_accepted": 0, "angle_from_the_leaving_atom": 82}]}, {"point": "the products' complex", "molecules": "TiH₃O₄⁻ + TiH₄O₄ + 3 H₂O", "free_energy_at_25_C_kJ_per_mol": {"ωB97M-V": -17.7, "PBE0-D3(BJ)": -21.2, "r²SCAN-D4": -25.4, "LC-ωPBE-D3(BJ)": -15.3, "ωB97M-V in C-PCM": -27.1}, "energy_without_thermal_terms_by_ωB97M-V_kJ_per_mol": -108.0, "centre": "Ti6", "centre's_charge": 1.52, "centre's_neighbours": [{"atoms": "Ti6–O5", "group": "OH(Ti), which leaves", "length_ang": 3.71, "bond_order": 0, "charge": -0.86, "hydrogen_bonds_accepted": 1}, {"atoms": "Ti6–O7", "group": "OH", "length_ang": 1.822, "bond_order": 0.96, "charge": -0.83, "hydrogen_bonds_accepted": 0}, {"atoms": "Ti6–O8", "group": "OH", "length_ang": 1.807, "bond_order": 1.01, "charge": -0.82, "hydrogen_bonds_accepted": 0}, {"atoms": "Ti6–O9", "group": "OH", "length_ang": 1.838, "bond_order": 0.94, "charge": -0.81, "hydrogen_bonds_accepted": 0}, {"atoms": "Ti6–O10", "group": "OH", "length_ang": 1.824, "bond_order": 0.93, "charge": -0.81, "hydrogen_bonds_accepted": 1}]}], "barrier": {"at_25_C_kJ_per_mol": {"ωB97M-V": 36.2, "PBE0-D3(BJ)": 41.7, "r²SCAN-D4": 36.6, "LC-ωPBE-D3(BJ)": 38.7, "ωB97M-V in C-PCM": 34.0}, "range_over_the_methods_kJ_per_mol": 7.7, "that_range_as_percent_of_ωB97M-V's_barrier": 21, "by_ωB97M-V_it_runs": "from the reactants' complex to saddle 1", "its_parts_by_ωB97M-V_kJ_per_mol": {"energy_in_a_vacuum": 36.5, "the_continuum": 2.1, "zero_point_energy": -4.9, "thermal_enthalpy": -2.1, "minus_T_times_entropy": 4.6}, "the_same_rise_by_the_structures'_B3LYP-D4_kJ_per_mol": 44.7}, "rates": [{"celsius": 25, "barrier_by_ωB97M-V_kJ_per_mol": 36.2, "log10_of_the_rate_per_second_with_1_mol_per_L_of_etchant": {"ωB97M-V": 6.5, "PBE0-D3(BJ)": 5.5, "r²SCAN-D4": 6.4, "LC-ωPBE-D3(BJ)": 6.0, "ωB97M-V in C-PCM": 6.8}}, {"celsius": 80, "barrier_by_ωB97M-V_kJ_per_mol": 36.8, "log10_of_the_rate_per_second_with_1_mol_per_L_of_etchant": {"ωB97M-V": 7.4, "PBE0-D3(BJ)": 6.6, "r²SCAN-D4": 7.4, "LC-ωPBE-D3(BJ)": 7.1, "ωB97M-V in C-PCM": 7.7}}], "net_reaction": {"about": "That bond's reaction with the neutral reagent, between separate molecules in the continuum with no explicit water, each at 1 mol/L but for water, which is pure. Against eight measured equilibria, ωB97M-V's net reactions are 28 kJ/mol (109%) too favourable for the four in which HF replaces a borate's OH, and 6 (47%) off on average for the rest.", "smiles": "O + [OH][Ti]([OH])([OH])[O][Ti]([OH])([OH])[OH] >> [OH][Ti]([OH])([OH])[OH] + [OH][Ti]([OH])([OH])[OH]", "free_energy_at_25_C_kJ_per_mol": {"ωB97M-V": 10.6, "PBE0-D3(BJ)": 14.3, "r²SCAN-D4": 14.1, "LC-ωPBE-D3(BJ)": 12.0, "CCSD(T)": 25.3, "ωB97M-V in C-PCM": 9.7}, "energy_without_thermal_terms_by_ωB97M-V_kJ_per_mol": 41.7}, "starts_in_the_search": 11448, "series": ["M(OH)₃–OM(OH)₃, in which what changes is the element M", "Ti(OH)₃–OTi(OH)₃ with each etchant"], "structures_ang": {"the separate cluster": ["O -1.790 0.089 1.139", "Ti -1.067 1.429 0.166", "O -0.587 2.858 1.194", "O -2.197 2.038 -1.131", "O 0.405 0.627 -0.563", "Ti 1.207 -0.985 -0.468", "O 2.856 -0.917 0.282", "O 0.030 -1.947 0.574", "O 1.415 -1.752 -2.107", "H -1.312 -0.775 1.121", "H -0.229 2.789 2.094", "H -2.827 1.477 -1.610", "H 3.134 -0.312 0.989", "H 0.258 -2.747 1.076", "H 0.703 -1.872 -2.757"], "the reactants' complex": ["O 0.036 1.917 -1.098", "Ti 1.417 0.763 -1.721", "O 2.896 0.876 -0.563", "O 1.866 1.180 -3.272", "O 0.787 -1.022 -1.680", "Ti -0.235 -2.123 -0.747", "O -0.013 -1.732 1.042", "O 0.156 -3.895 -1.079", "O -1.991 -1.829 -1.169", "O -0.080 2.047 1.684", "O -1.959 -0.019 1.949", "O -2.503 0.814 -0.664", "O 1.864 0.054 1.843", "H -0.166 2.730 -1.585", "H 3.789 1.123 -0.845", "H -0.049 2.075 0.698", "H 0.731 -1.133 1.335", "H 0.846 -4.184 -1.696", "H -2.279 -0.881 -1.085", "H -0.815 1.428 1.881", "H -2.490 -0.355 2.686", "H -1.335 -0.744 1.696", "H -1.618 1.205 -0.855", "H -2.470 0.618 0.297", "H 1.225 0.804 1.906", "H 2.391 0.286 1.042"], "saddle 1": ["O 3.164 -1.691 1.252", "Ti 1.666 -1.348 0.190", "O 0.103 -2.166 0.940", "O 1.904 -1.882 -1.389", "O 1.268 0.482 0.214", "Ti -0.887 1.490 1.690", "O 0.633 2.515 1.905", "O -1.575 1.483 -0.004", "O -2.124 2.361 2.724", "O -0.811 -0.151 2.456", "O -0.271 -1.056 -2.896", "O -1.994 -1.264 -0.701", "O 0.128 1.506 -2.124", "H 3.941 -2.158 0.911", "H 0.012 -3.121 1.073", "H -1.308 -1.658 -0.114", "H 1.350 2.050 1.428", "H -1.020 1.606 -0.815", "H -2.551 3.178 2.417", "H -0.527 -0.978 1.981", "H -0.967 -1.184 -2.209", "H 0.541 -1.405 -2.453", "H -1.983 -0.316 -0.452", "H 1.063 0.925 -0.636", "H -0.016 0.625 -2.565", "H 0.260 2.160 -2.826"], "the products' complex": ["O 3.364 -1.954 -0.674", "Ti 1.788 -1.131 -0.109", "O 1.584 -1.329 1.771", "O 0.425 -1.832 -0.836", "O 1.867 0.685 -0.553", "Ti -0.800 1.589 1.863", "O 0.816 2.286 1.389", "O -0.507 0.030 2.730", "O -1.677 2.756 2.980", "O -1.739 1.217 0.344", "O -0.444 -0.877 -3.232", "O -2.151 -1.371 -0.220", "O -0.273 1.627 -2.033", "H 3.365 -2.755 -1.220", "H 2.357 -1.123 2.321", "H -2.373 -1.860 0.586", "H 1.319 1.746 0.721", "H 0.265 -0.531 2.422", "H -2.442 3.290 2.715", "H -1.968 0.265 0.142", "H -1.341 -1.216 -3.365", "H -0.131 -1.298 -2.391", "H -1.202 -1.606 -0.413", "H 1.178 1.043 -1.167", "H -0.435 0.792 -2.531", "H -0.846 1.557 -1.238"]}, "run_times": ["search by a learned potential (OrbMol-v2) plus a model of solvation (26 atoms): 828 s on 32 vCPUs (AMD EPYC).", "convergence of saddles, with the descents to their ends, by B3LYP-D4 in C-PCM water, in PySCF (26 atoms): 658 s on 16 vCPUs (AMD EPYC).", "relaxation of the lowest candidates by B3LYP-D4 in C-PCM water, in PySCF, 3 runs (26 atoms): 507 to 833 s each on 16 vCPUs (AMD EPYC, Intel Xeon).", "search by a learned potential (OrbMol-v2) plus a model of solvation, 5 runs (11 to 26 atoms): 144 to 1,010 s each on 16 vCPUs (AMD EPYC, Intel Xeon).", "vibrations by B3LYP-D4 in C-PCM water, in PySCF, 3 runs (26 atoms): 700 to 898 s each on 32 vCPUs (AMD EPYC, Intel Xeon).", "def2-TZVPD single points in PySCF, in four functionals in SMD water, and in ωB97M-V also in C-PCM and a vacuum, 4 runs (26 atoms): 766 to 1,154 s each on 8 vCPUs (AMD EPYC, Intel Xeon).", "relaxation of the lowest candidates by B3LYP-D4 in C-PCM water, in PySCF (15 atoms): 377 s on 8 vCPUs (Intel Xeon).", "vibrations by B3LYP-D4 in C-PCM water, in PySCF (15 atoms): 313 s on 16 vCPUs (AMD EPYC).", "relaxation of the lowest candidates by B3LYP-D4 in C-PCM water, in PySCF, 3 runs (3 to 11 atoms): 17 to 163 s each on 4 vCPUs (AMD EPYC).", "vibrations by B3LYP-D4 in C-PCM water, in PySCF, 3 runs (3 to 11 atoms): 7 to 149 s each on 4 vCPUs (AMD EPYC).", "search by a learned potential (OrbMol-v2) plus a model of solvation, 2 runs (3 to 9 atoms): 10 to 205 s each on 4 vCPUs (AMD EPYC, Intel Xeon).", "def2-TZVPD single points in PySCF, in four functionals in SMD water, and in ωB97M-V also in C-PCM and a vacuum, 4 runs (3 to 15 atoms): 18 to 500 s each on 4 vCPUs (AMD EPYC)."]}